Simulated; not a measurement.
{"formula": "BaMg2V2O8", "space_group": "I4_1/acd", "property": "band gap under pressure", "method": {"name": "r²SCAN, from cells of slightly less and more volume with the shape and atoms relaxed, at 0 K", "program": "dft", "known_error": "In our tests of r²SCAN on nine mostly stiff crystals without moments, the gap's dE/d ln V was on average 1.0 eV from the measured one and its dE/dP 7 meV per GPa, though a soft crystal's error per GPa can be many times that."}, "notes": ["The remaining notes are on the crystal's structure and ground state.", "In our tests on thirteen oxides of pentavalent V, the gap in r²SCAN was from 13% narrower than the measured one to 30% wider, and more often wider."], "structure": {"origin_choice": 2, "cell": {"a": 12.41, "c": 8.459}, "sites": [["Ba", "8a", 0, 0.25, 0.375], ["Mg", "16f", 0.168, 0.418, 0.125], ["V", "16e", 0.0809, 0, 0.25], ["O", "32g", 0.0017, 0.087, 0.654], ["O", "32g", 0.1588, 0.073, 0.3825]], "relaxed_in": "r²SCAN", "starting_structure": "a measured one from the Crystallography Open Database"}, "values": {"gap_slope_with_pressure_meV_per_GPa": 14.4, "gap_slope_with_log_volume_eV": -1.34, "least_direct_gap_slope_with_log_volume_eV": -1.64, "hydrostatic_bulk_modulus_GPa": 92.8}, "ground_state": {"method": "r²SCAN", "program": "dft", "energy_above_hull_meV_per_atom": 0, "band_gap_eV": 4.0, "magnetic_order": "none"}, "notes_on_the_results": {"notes": ["With 2% less and more volume (steps of 0.02 in ln V), and the shape and atoms relaxed, the pressure changes by +1.93 and −1.78 GPa, which is a bulk modulus of 92.8 GPa. Each 1% of volume changes a by 0.30% and c by 0.40%.", "The r²SCAN gap changes by +26 meV when squeezed and by −27 meV when stretched, so dE/d ln V is −1.34 eV and dE/dP is 14.4 meV per GPa.", "The least direct gap changes by +33 meV when squeezed and by −32 meV when stretched, so its dE/d ln V is −1.64 eV and its dE/dP is 17.6 meV per GPa."]}, "run_times": {"this_property": ["r²SCAN relaxation in a fixed cell, 5 runs (52 atoms, 81 k-points): from 21 s (2 steps) to 47 s (5 steps) on 16 vCPUs (AMD EPYC), summing to 2.4 min.", "r²SCAN single point with band energies, 3 runs (52 atoms, 3×3×3 k-mesh, bands at 10 k-points): 9 to 11 s each on 16 vCPUs (AMD EPYC), summing to 29 s.", "Together these used 46 vCPU-minutes."]}}